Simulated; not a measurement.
{"material": "amorphous SiO₂/largely crystalline HfO₂ with an oxide layer of 75% Al and 25% V", "family": "dipole layers between amorphous silica and largely crystalline hafnia", "design": {"dopant": "V", "codopant": "Al", "share": 75}, "added_cations_1e14_per_cm2": {"Al": 5.44, "V": 1.81}, "method": "Learned potentials made this structure. NEP89 quenched the two films, and PET-MAD relaxed them, and then, with every mass set to 25 u, melted the middle of the stack at 5000 K, held it at 3200 K for 4.5 ps, cooled it to 1400 K in 9 ps and then to 100 K, and relaxed it. r²SCAN at 500 eV (PAW, Γ point, dipole correction) then relaxed it for up to 12 steps, towards 0.12 eV/Å. Atoms tagged 0 stayed where the potentials put them, and those tagged 2 moved as one body. The undoped stacks' and crystalline oxides' values were calculated beforehand in the DFT code, with the same PAW files. A threshold shift is the vacuum step of a blank, which is the same stack with a layer of HfO₂, less this stack's.", "check_against_measurements": "This method missed its check: for six elements, differences between mean shifts were 0.32 V off, where 0.25 was allowed and predicting no change gives 0.44. That supports a large change's direction, and not its size. The other quantities are unchecked. Measured with Al alone, in other stacks: +40 mV for each 10¹⁴/cm² (Suarez-Segovia et al., IEEE Electron Device Letters), and +0.12 V for 0.56 nm of its oxide (Zheng et al., IEEE Transactions on Electron Devices, 2022). No measured shift was compared for V.", "limits": "There is no silicon channel, gate metal or fixed charge, and the layer was put at the interface by hand. The potentials have no explicit long-range electrostatics. PET-MAD's energies favour large dipoles more than r²SCAN's do, so it probably exaggerates differences between layers. The slab's free faces can set its gap. The melt's height is fixed by an assumed volume for each oxide, which the added thickness mostly repeats.", "note": "This is one small glass. Its step scatters from glass to glass by 0.6 to 1.2 V, depending on the layer, so only the mean of many is a prediction. A state's shares are as the DFT code divides it among the atoms, and another division would give other shares.", "zero_of_the_shifts": "The blank only adds HfO₂ to HfO₂, which should shift nothing, yet its vacuum step lies 0.26 ± 0.05 V from that of the stack with no layer, for an unknown cause. So the zero of these shifts is unsure by about that much, and those from the blank were mostly more negative than the measured ones.", "threshold_shift_of_all_cells_V": {"mean": 0.284, "standard_error": 0.077, "cells": 127, "mean_from_the_stack_with_no_layer": 0.555}, "r2SCAN": {"vacuum_step_hafnia_less_silica_eV": -1.571, "slab_gap_eV": 2.788, "highest_filled_state_shares": {"O": 0.94, "Si": 0.0, "Hf": 0.05, "Al": 0.0, "V": 0.0}, "lowest_empty_state_shares": {"O": 0.3, "Si": 0.02, "Hf": 0.0, "Al": 0.0, "V": 0.68}, "threshold_shift_V": -0.283, "largest_force_left_eV_per_angstrom": 0.044, "dopants": {"Al": {"effective_coordination_number": 3.89, "oxygen_bond_angstrom": 1.766, "share_of_its_oxygens_on_Si": 0.5, "share_of_its_oxygens_on_Hf": 0.45}, "V": {"effective_coordination_number": 3.49, "oxygen_bond_angstrom": 1.69, "share_of_its_oxygens_on_Si": 0.43, "share_of_its_oxygens_on_Hf": 0.14}}, "Si_O_Si_bridges": 39, "oxygens_on_one_Si": 18, "O_O_bonds": 0}, "structure_from_the_learned_potentials": {"cell_angstrom": [10.5, 10.5, 29.0], "elements": "O O O O O O O O O O Si O O Si O Si O Si Si Si O O Si O Si Si O O O O O O O O O Si Si Si Si O O O O Si Si Si Si O O O O O O Si O Si Si Si O Si Si O O O Si O O O O O O O Hf O O Hf O O O Hf Hf O Hf O Hf Hf Hf Hf O Hf O O Hf O O O Hf Hf Hf O O O O O O O O O O O O Hf Hf O Hf Hf O O O Hf O O Hf O O O O O Hf O O O O O O Hf O O Hf O O O O Hf Al O O Al O O Al Al O O O V O V O O Al O O O O Al", "tags": "0000001010011001100101110011100000010111111100110101001010111010101111111112112222111122112121221122222111122212112212111111212121221221221122221111111111111111111111", "positions_angstrom": [[5.554, 1.892, 6.399], [6.562, 4.452, 5.891], [10.26, 9.547, 7.837], [0.335, 1.472, 8.955], [4.855, 10.169, 7.764], [3.696, 0.195, 5.423], [9.042, 2.692, 14.32], [0.95, 10.071, 5.51], [1.771, 10.039, 12.867], [6.982, 8.707, 7.865], [5.445, 3.518, 6.693], [7.012, 3.843, 15.371], [4.519, 0.788, 11.571], [2.313, 3.588, 6.327], [0.058, 5.784, 8.102], [3.454, 7.355, 9.768], [2.61, 5.158, 12.858], [0.138, 5.9, 6.488], [1.889, 1.726, 8.559], [5.455, 7.484, 14.003], [4.656, 7.613, 8.669], [1.986, 7.07, 9.103], [1.412, 2.277, 16.154], [8.009, 3.456, 9.402], [2.177, 0.62, 5.883], [10.296, 10.442, 9.165], [10.072, 4.415, 12.359], [2.666, 1.992, 12.767], [4.686, 4.134, 14.877], [8.821, 9.131, 5.806], [3.919, 3.954, 6.236], [5.776, 3.847, 8.283], [0.394, 7.495, 6.138], [2.238, 0.575, 7.492], [6.264, 9.827, 5.623], [5.97, 0.22, 11.103], [7.304, 8.705, 6.251], [3.458, 1.972, 11.345], [0.828, 5.995, 9.527], [8.388, 2.292, 11.619], [8.773, 0.57, 9.568], [6.41, 5.417, 10.419], [3.226, 8.618, 10.742], [2.927, 4.868, 11.3], [7.601, 5.665, 6.333], [6.919, 4.729, 9.087], [7.998, 1.944, 10.039], [6.845, 10.373, 12.4], [7.612, 5.646, 7.956], [3.81, 6.041, 10.623], [9.173, 5.46, 5.887], [10.261, 6.86, 13.387], [2.057, 3.175, 7.874], [10.387, 9.056, 6.294], [0.493, 9.636, 10.332], [5.102, 0.3, 6.279], [6.572, 5.603, 12.024], [5.566, 8.991, 8.629], [1.601, 4.766, 10.307], [1.522, 1.026, 13.386], [5.976, 3.379, 14.177], [7.103, 7.134, 5.796], [5.538, 6.749, 12.549], [1.957, 2.213, 5.461], [9.703, 6.031, 12.152], [1.336, 4.87, 5.977], [5.844, 9.42, 10.148], [8.093, 6.092, 12.187], [3.839, 3.519, 11.117], [10.275, 6.496, 10.685], [2.661, 1.488, 9.986], [6.475, 1.449, 10.158], [9.818, 3.233, 18.713], [0.234, 1.613, 12.527], [8.136, 3.035, 17.535], [1.396, 7.222, 22.045], [4.516, 10.231, 16.455], [6.816, 0.434, 18.287], [8.396, 5.856, 23.52], [10.146, 4.556, 23.149], [4.898, 1.972, 22.048], [4.898, 5.853, 23.517], [6.639, 2.436, 19.065], [5.885, 4.355, 18.97], [6.786, 6.18, 19.188], [10.15, 6.53, 19.385], [6.644, 9.805, 23.147], [6.649, 4.56, 23.148], [8.31, 7.149, 20.058], [6.551, 9.501, 19.731], [6.644, 8.333, 21.755], [9.675, 0.343, 17.744], [1.395, 1.971, 22.049], [2.356, 9.179, 15.354], [1.395, 8.662, 23.57], [8.394, 0.603, 23.524], [2.82, 5.258, 14.866], [8.524, 9.305, 17.236], [10.144, 9.807, 23.148], [3.147, 3.082, 21.763], [10.146, 3.083, 21.761], [8.393, 8.662, 23.567], [4.899, 3.413, 23.574], [1.382, 6.322, 15.613], [0.936, 1.778, 19.765], [4.517, 9.946, 19.426], [8.482, 2.226, 19.939], [4.892, 0.603, 23.519], [10.146, 8.332, 21.758], [3.146, 8.334, 21.757], [3.411, 7.966, 17.455], [8.395, 7.221, 22.042], [3.239, 8.467, 19.319], [10.454, 2.87, 16.734], [4.895, 7.221, 22.043], [3.147, 4.556, 23.15], [3.671, 5.169, 17.216], [1.397, 5.852, 23.518], [7.009, 8.269, 18.183], [2.731, 5.128, 18.985], [5.018, 7.221, 19.868], [0.777, 4.854, 18.715], [2.962, 1.301, 19.164], [6.74, 5.889, 17.162], [8.397, 3.414, 23.574], [10.031, 8.325, 18.462], [10.143, 5.804, 21.562], [5.202, 9.1, 14.167], [8.396, 1.97, 22.049], [1.849, 9.891, 19.344], [1.395, 3.41, 23.577], [3.138, 0.555, 21.563], [8.804, 5.031, 18.987], [3.146, 5.806, 21.563], [10.142, 0.554, 21.564], [10.331, 10.327, 19.508], [4.896, 8.661, 23.571], [6.643, 0.555, 21.563], [5.456, 4.305, 16.845], [4.931, 1.882, 19.959], [1.393, 0.602, 23.522], [6.648, 5.805, 21.56], [6.649, 3.084, 21.76], [3.144, 9.808, 23.148], [1.869, 9.449, 11.29], [4.138, 7.025, 14.89], [2.278, 1.555, 17.32], [8.773, 3.522, 15.91], [6.81, 7.051, 14.693], [9.157, 5.283, 15.631], [10.289, 6.642, 15.121], [5.952, 0.669, 16.742], [5.511, 2.328, 17.226], [9.074, 7.768, 15.989], [6.341, 4.167, 12.789], [9.547, 2.811, 12.734], [5.853, 1.771, 14.168], [3.762, 8.757, 15.88], [1.673, 7.026, 19.87], [1.177, 1.186, 14.942], [7.821, 6.435, 15.89], [2.984, 3.328, 19.231], [2.094, 3.534, 15.448], [8.45, 9.821, 19.989], [7.191, 10.393, 15.689], [6.343, 0.039, 14.057]]}, "structure_after_r2SCAN": {"cell_angstrom": [10.5, 10.5, 29.0], "elements": "O O O O O O O O O O Si O O Si O Si O Si Si Si O O Si O Si Si O O O O O O O O O Si Si Si Si O O O O Si Si Si Si O O O O O O Si O Si Si Si O Si Si O O O Si O O O O O O O Hf O O Hf O O O Hf Hf O Hf O Hf Hf Hf Hf O Hf O O Hf O O O Hf Hf Hf O O O O O O O O O O O O Hf Hf O Hf Hf O O O Hf O O Hf O O O O O Hf O O O O O O Hf O O Hf O O O O Hf Al O O Al O O Al Al O O O V O V O O Al O O O O Al", "tags": "0000001010011001100101110011100000010111111100110101001010111010101111111112112222111122112121221122222111122212112212111111212121221221221122221111111111111111111111", "positions_angstrom": [[5.554, 1.892, 6.399], [6.562, 4.452, 5.891], [10.26, 9.547, 7.837], [0.335, 1.472, 8.955], [4.855, 10.169, 7.764], [3.696, 0.195, 5.423], [9.178, 2.779, 14.231], [0.95, 10.071, 5.51], [1.687, 10.071, 12.838], [6.982, 8.707, 7.865], [5.445, 3.518, 6.693], [7.181, 4.045, 15.2], [4.593, 0.808, 11.535], [2.313, 3.588, 6.327], [0.058, 5.784, 8.102], [3.467, 7.348, 9.753], [2.678, 5.245, 12.778], [0.138, 5.9, 6.488], [1.889, 1.726, 8.559], [5.585, 7.662, 13.853], [4.656, 7.613, 8.669], [2.035, 7.06, 9.026], [1.566, 2.457, 15.976], [8.029, 3.484, 9.388], [2.177, 0.62, 5.883], [10.296, 10.442, 9.165], [10.094, 4.524, 12.278], [2.758, 1.975, 12.727], [4.843, 4.313, 14.742], [8.821, 9.131, 5.806], [3.919, 3.954, 6.236], [5.776, 3.847, 8.283], [0.394, 7.495, 6.138], [2.238, 0.575, 7.492], [6.264, 9.827, 5.623], [6.028, 0.257, 11.027], [7.304, 8.705, 6.251], [3.516, 1.971, 11.294], [0.883, 6.004, 9.478], [8.404, 2.337, 11.585], [8.78, 0.58, 9.563], [6.446, 5.523, 10.355], [3.189, 8.568, 10.774], [2.974, 4.87, 11.239], [7.601, 5.665, 6.333], [6.919, 4.729, 9.087], [8.018, 1.967, 10.004], [6.987, 10.477, 12.277], [7.612, 5.646, 7.956], [3.863, 6.022, 10.554], [9.173, 5.46, 5.887], [10.41, 7.011, 13.239], [2.057, 3.175, 7.874], [10.387, 9.056, 6.294], [0.484, 9.622, 10.322], [5.102, 0.3, 6.279], [6.663, 5.751, 11.933], [5.566, 8.991, 8.629], [1.634, 4.769, 10.267], [1.543, 1.089, 13.297], [6.117, 3.537, 14.052], [7.103, 7.134, 5.796], [5.621, 6.902, 12.419], [1.957, 2.213, 5.461], [9.779, 6.15, 12.063], [1.336, 4.87, 5.977], [5.858, 9.42, 10.142], [8.176, 6.26, 12.094], [3.884, 3.522, 11.08], [10.357, 6.584, 10.608], [2.695, 1.497, 9.958], [6.488, 1.481, 10.059], [10.068, 3.488, 18.518], [0.327, 1.745, 12.37], [8.338, 3.289, 17.362], [1.662, 7.484, 21.801], [4.737, 10.486, 16.249], [7.058, 0.68, 18.064], [8.662, 6.119, 23.277], [10.413, 4.819, 22.906], [5.165, 2.235, 21.804], [5.165, 6.116, 23.273], [6.896, 2.677, 18.858], [6.124, 4.602, 18.777], [7.058, 6.421, 18.971], [10.403, 6.79, 19.135], [6.911, 10.068, 22.903], [6.915, 4.823, 22.904], [8.58, 7.422, 19.821], [6.788, 9.74, 19.492], [6.911, 8.596, 21.511], [9.927, 0.62, 17.511], [1.662, 2.234, 21.806], [2.544, 9.425, 15.223], [1.661, 8.924, 23.326], [8.66, 0.866, 23.281], [2.976, 5.434, 14.76], [8.766, 9.565, 17.053], [10.41, 10.07, 22.904], [3.413, 3.345, 21.52], [10.413, 3.346, 21.518], [8.659, 8.925, 23.323], [5.166, 3.676, 23.331], [1.547, 6.519, 15.502], [1.189, 2.041, 19.534], [4.758, 10.211, 19.162], [8.749, 2.458, 19.72], [5.159, 0.866, 23.276], [10.413, 8.595, 21.514], [3.412, 8.597, 21.514], [3.701, 8.196, 17.251], [8.662, 7.484, 21.799], [3.494, 8.717, 19.096], [10.652, 3.132, 16.564], [5.162, 7.484, 21.8], [3.414, 4.819, 22.906], [3.858, 5.392, 17.015], [1.663, 6.115, 23.274], [7.242, 8.506, 17.958], [2.973, 5.356, 18.806], [5.296, 7.513, 19.652], [1.02, 5.074, 18.56], [3.235, 1.529, 18.925], [6.947, 6.126, 16.958], [8.663, 3.676, 23.331], [10.303, 8.582, 18.218], [10.41, 6.067, 21.319], [5.34, 9.281, 14.03], [8.663, 2.233, 21.806], [2.103, 10.132, 19.13], [1.662, 3.673, 23.334], [3.405, 0.818, 21.32], [9.038, 5.295, 18.768], [3.412, 6.068, 21.32], [10.408, 0.817, 21.321], [10.597, 10.604, 19.26], [5.162, 8.924, 23.327], [6.91, 0.818, 21.32], [5.661, 4.544, 16.682], [5.182, 2.126, 19.734], [1.659, 0.865, 23.278], [6.914, 6.068, 21.316], [6.915, 3.346, 21.517], [3.411, 10.071, 22.904], [1.809, 9.362, 11.317], [4.278, 7.223, 14.743], [2.485, 1.758, 17.106], [8.943, 3.748, 15.743], [6.964, 7.255, 14.506], [9.321, 5.496, 15.439], [10.474, 6.844, 14.973], [6.175, 0.92, 16.529], [5.725, 2.564, 17.047], [9.266, 7.985, 15.797], [6.457, 4.302, 12.659], [9.612, 2.903, 12.629], [6.015, 1.928, 14.072], [3.977, 9.008, 15.685], [1.923, 7.28, 19.641], [1.196, 1.338, 14.836], [8.009, 6.684, 15.69], [3.248, 3.556, 19.002], [2.258, 3.684, 15.236], [8.707, 10.052, 19.683], [7.405, 10.583, 15.501], [6.507, 0.2, 13.92]]}, "run_times": ["melt and quench of 2 cells with the learned potential PET-MAD, 64 runs (166 atoms): 2,394 to 5,449 s each on 4 vCPUs (AMD EPYC, Intel Xeon).", "r²SCAN relaxation, 128 runs (166 atoms): 111 to 646 s each on 16 vCPUs (AMD EPYC, Intel Xeon).", "HSE06 single point, 4 runs (166 atoms): 408 to 1,117 s each on 16 vCPUs (AMD EPYC, Intel Xeon)."]}